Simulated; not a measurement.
{"formula": "EuCoO3", "space_group": "Pnma", "property": "effective masses", "method": {"name": "r²SCAN+U without spin–orbit coupling or phonons, as the bare bands' conductivity masses, averaged over each edge's carriers at 300 K", "program": "The DFT code and BoltzTraP2 26.3.1"}, "notes": ["A carrier's mass is the harmonic mean over directions.", "The distance to the next band is the least at one k-point, among the states within 0.1 eV of the edge.", "A density-of-states mass is that of one band with both spins which would hold as many carriers.", "Spin–orbit coupling on its heavy atoms can change the masses markedly.", "The moments are held in their order, which a real crystal may have lost at 300 K. Another order, even of nearly the same energy, can halve or double a heavy mass.", "These masses can depend strongly on the U, and with the same U two codes differed by a quarter in one of our tests. Real carriers in such a crystal may hop as small polarons, which are left out.", "Coordinates of k are in the reciprocal axes of the conventional cell.", "The remaining notes are on the crystal's structure and ground state.", "r²SCAN puts Eu's filled 4f levels too high, which narrows the gap of a compound of divalent Eu or closes it, and its volume can be 5% too small. It also binds trivalent Eu too weakly, by about 0.6 eV for each Eu atom beyond its usual error, in our test against measurement.", "Beside the open 4f shell of trivalent Ce, Eu or Yb, the gap in r²SCAN+U usually opens at the 4f levels, and was 4 to 8 times too narrow in our tests on five oxides.", "r²SCAN+U can choose the wrong magnetic order, or give one to a crystal that really has none."], "caution": "Some of these results are doubtful; see the notes after them.", "structure": {"cell": {"a": 5.31, "b": 7.557, "c": 5.286}, "sites": [["Eu", "4c", 0.0386, 0.25, 0.4958], ["Co", "4a", 0, 0, 0], ["O", "4c", -0.012, 0.25, 0.93], ["O", "8d", 0.2012, 0.5354, 0.7007]], "relaxed_in": "r²SCAN+U (U = 2.3 eV on Co)", "starting_structure": "a calculated one from the Open Quantum Materials Database"}, "values": {"electron_mass_mₑ": 6.3, "electron_masses_by_direction_mₑ": {"along b": 5.4, "along c": 5.7, "along a": 8.3}, "electron_density_of_states_mass_mₑ": 5.3, "effective_density_of_conduction_states_at_300_K_per_cm3": 3.1e+20, "conduction_bottom_at": "zone-boundary point k = (0.5, 0, 0.5)", "distance_to_the_next_conduction_band_of_its_spin_eV": 0.0, "distance_to_the_conduction_bottom_of_the_other_spin_eV": 1.1, "hole_mass_mₑ": 3.3, "hole_masses_by_direction_mₑ": {"along a": 2.2, "along b": 3.1, "along c": 7.5}, "hole_density_of_states_mass_mₑ": 2.5, "effective_density_of_valence_states_at_300_K_per_cm3": 9.7e+19, "valence_top_at": "Γ", "distance_to_the_next_valence_band_of_its_spin_eV": 0.0, "distance_to_the_valence_top_of_the_other_spin_eV": 0.38}, "ground_state": {"method": "r²SCAN+U", "program": "dft", "energy_above_hull_meV_per_atom": 5, "magnetic_order": "ferromagnetic"}, "notes_on_the_results": {"notes": ["Two bands of one spin meet at the conduction bottom, to within 5 meV.", "HSE06 puts the conduction bottom at Γ, so the electrons' masses may differ from these.", "HSE06 puts the valence top at zone-boundary point k = (0.5, 0, 0.5), so the holes' masses may differ from these.", "The gap of these bands, 0.34 eV, is well under HSE06's, 2.79, so their edges may be other states than the real ones, or have other shapes.", "The remaining notes are on the crystal's structure and ground state.", "Its Eu has a moment of about 6 μB, which marks it as trivalent, or nearly so. The real trivalent ion has no moment in its ground state, since its orbital moment, which is left out here, cancels its spin. r²SCAN+U also puts its one empty majority-spin 4f level at or just above the Fermi level, which closes any real gap or makes it far too narrow."], "on_the_method": {"known_error": "We have no test on magnets or on bands as narrow as its electrons' and holes', whose masses depend strongly on the functional and the U, and whose real carriers often hop as small polarons."}}, "run_times": {"this_property": ["r²SCAN+U single point with band energies, 7 runs (20 atoms, 200 k-points, spin-polarised): from 24 s to 88 s (both of those: bands at 160 k-points) on 16 vCPUs, summing to 5.0 min.", "BoltzTraP2, band interpolation and Boltzmann transport (20 atoms, 16 bands, 534 irreducible k-points): 10 s on 4 vCPUs (AMD EPYC).", "Together these used 81 vCPU-minutes."]}}